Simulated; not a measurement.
{"formula": "ZnCrO4", "space_group": "Cmcm", "property": "Seebeck coefficient against doping and temperature", "of": {"carriers": "holes"}, "method": {"name": "Boltzmann equation at a constant relaxation time, on r²SCAN's bands with spin–orbit coupling", "program": "The DFT code and BoltzTraP2 26.3.1", "known_error": "In our only tests with gaps over 1 eV in r²SCAN, on three oxides and TiCoSb, whose gaps reach 2.2 eV, it fell short of all 14 measured coefficients, typically by a third."}, "notes": ["BoltzTraP2 interpolated the bands from 95 k-points that symmetry leaves distinct, and misses further points near the edges by about 1 meV.", "Each mass is that of one parabolic band with as many holes and the same conductivity or Seebeck coefficient.", "The values without an axis are for grains of all orientations side by side.", "While one sign of carrier conducts, the coefficient depends on how the relaxation time changes with energy, and not on its length. The second set of values has scattering in proportion to the density of states, which in doped crystals missed measurements by more, nearly always falling short, and sometimes had the wrong sign.", "Doping only moves the Fermi level in the static crystal's bands, which is crude at 10²¹ per cm³. Phonon drag and polarons are left out, and whether the crystal can be so doped or so heated isn't calculated.", "The remaining notes are on the crystal's structure and ground state.", "The gap in r²SCAN is typically 20 to 30% too narrow, by our tests."], "structure": {"cell": {"a": 5.503, "b": 8.281, "c": 6.279}, "sites": [["Zn", "4a", 0, 0, 0], ["Cr", "4c", 0, 0.3587, 0.25], ["O", "8f", 0, 0.2461, 0.0412], ["O", "8g", 0.2481, 0.974, 0.25]], "relaxed_in": "r²SCAN", "starting_structure": "a calculated one from the Materials Project"}, "values": {"net_doping_per_cm3": [1e+18, 1e+19, 1e+20, 1e+21], "seebeck_coefficient_microvolt_per_K": {"300 K": [546, 350, 170, 83], "600 K": [680, 482, 293, 152], "900 K": [768, 570, 376, 204]}, "seebeck_coefficient_with_scattering_by_density_of_states_microvolt_per_K": {"300 K": [480, 285, 108, -3], "600 K": [579, 381, 189, 39], "900 K": [651, 453, 258, 87]}, "seebeck_coefficient_by_axis_microvolt_per_K": {"a": {"300 K": [537, 340, 157, 49], "600 K": [645, 448, 257, 116], "900 K": [735, 537, 343, 180]}, "b": {"300 K": [543, 347, 169, 93], "600 K": [683, 486, 297, 152], "900 K": [763, 565, 370, 193]}, "c": {"300 K": [559, 363, 184, 95], "600 K": [705, 507, 318, 172], "900 K": [793, 595, 399, 222]}}, "conductivity_over_relaxation_time_1e18_per_ohm_m_s": {"300 K": [0.018, 0.17, 1.6, 12], "600 K": [0.014, 0.14, 1.3, 11], "900 K": [0.011, 0.11, 1.0, 9.2]}, "conductivity_over_relaxation_time_by_axis_1e18_per_ohm_m_s": {"a": {"300 K": [0.019, 0.19, 1.7, 8.8], "600 K": [0.013, 0.12, 1.2, 7.4], "900 K": [0.0082, 0.081, 0.79, 6.1]}, "b": {"300 K": [0.017, 0.17, 1.6, 12], "600 K": [0.013, 0.13, 1.3, 11], "900 K": [0.01, 0.1, 1.0, 8.9]}, "c": {"300 K": [0.017, 0.17, 1.7, 15], "600 K": [0.015, 0.15, 1.5, 14], "900 K": [0.014, 0.14, 1.3, 13]}}, "fermi_level_below_the_valence_band_top_eV": {"300 K": [-0.1, -0.04, 0.04, 0.17], "600 K": [-0.27, -0.15, -0.02, 0.14], "900 K": [-0.48, -0.3, -0.12, 0.09]}, "conductivity_mass_in_electron_masses": {"300 K": [1.6, 1.6, 1.7, 2.3], "600 K": [2.0, 2.0, 2.1, 2.6], "900 K": [2.6, 2.6, 2.7, 3.1]}, "seebeck_mass_in_electron_masses": {"300 K": [1.5, 1.5, 1.6, 2.9], "600 K": [2.1, 2.1, 2.2, 3.1], "900 K": [2.8, 2.8, 2.9, 3.3]}, "highest_power_factor_over_relaxation_time_1e10_W_per_m_K2_s": {"300 K": 8.2, "600 K": 25, "900 K": 38}, "doping_at_that_power_factor_per_cm3": {"300 K": 1e+21, "600 K": 1e+21, "900 K": 1e+21}, "seebeck_coefficient_at_that_power_factor_microvolt_per_K": {"300 K": 83, "600 K": 152, "900 K": 204}, "with_a_coefficient_of_at_least_100_microvolt_per_K": {"highest_power_factor_over_relaxation_time_1e10_W_per_m_K2_s": {"300 K": 5.7}, "doping_at_that_power_factor_per_cm3": {"300 K": 4e+20}, "seebeck_coefficient_at_that_power_factor_microvolt_per_K": {"300 K": 100}}, "gap_of_these_bands_eV": 2.23}, "ground_state": {"method": "r²SCAN", "program": "dft", "energy_above_hull_meV_per_atom": 0, "magnetic_order": "none"}, "notes_on_the_results": {"notes": ["The bands have a gap of 2.23 eV, against a gap of 2.24 eV without spin–orbit coupling.", "Within 0.3 eV of their top, the valence bands have maxima at the zone-boundary point k = (0, 1, 0) (one valley) and at the zone-boundary point k = (0, 1, 0) (one valley, 0.16 eV lower). Here k is in the reciprocal axes of the conventional cell. Valleys with a barrier of under 15 meV between them count as one.", "The highest power factor is sought among the dopings of 10¹⁷ to 10²¹ per cm³ that give the coefficient the carriers' own sign, and leave the Fermi level within 0.5 eV of the gap. At 300, 600 and 900 K it is still rising at one of those limits. At 300 K its coefficient is under 100 μV/K in size, so the carriers' own conduction of heat would leave a poor thermoelectric."]}, "run_times": {"this_property": ["r²SCAN+SOC single point with band energies, 2 runs (12 atoms, 60 k-points): 12 s (bands at 60 k-points) and 13 s (bands at 59 k-points) on 16 vCPUs (AMD EPYC).", "BoltzTraP2, band interpolation and Boltzmann transport (12 atoms, 10 bands, 95 irreducible k-points): 6 s on 4 vCPUs (AMD EPYC).", "BoltzTraP2, band interpolation and search for valleys (12 atoms, 10 bands, 95 irreducible k-points): 3 s on 4 vCPUs (AMD EPYC).", "Together these used 7.3 vCPU-minutes."]}}